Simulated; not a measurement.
{"material": "amorphous SiO₂/largely crystalline HfO₂ with an oxide layer of 75% Nb and 25% Y", "family": "dipole layers between amorphous silica and largely crystalline hafnia", "design": {"dopant": "Y", "codopant": "Nb", "share": 75}, "added_cations_1e14_per_cm2": {"Nb": 5.44, "Y": 1.81}, "method": "Learned potentials made this structure. NEP89 quenched the two films, and PET-MAD relaxed them, and then, with every mass set to 25 u, melted the middle of the stack at 5000 K, held it at 3200 K for 4.5 ps, cooled it to 1400 K in 9 ps and then to 100 K, and relaxed it. r²SCAN at 500 eV (PAW, Γ point, dipole correction) then relaxed it for up to 12 steps, towards 0.12 eV/Å. Atoms tagged 0 stayed where the potentials put them, and those tagged 2 moved as one body. The undoped stacks' and crystalline oxides' values were calculated beforehand in the DFT code, with the same PAW files. A threshold shift is the vacuum step of a blank, which is the same stack with a layer of HfO₂, less this stack's.", "check_against_measurements": "This method missed its check: for six elements, differences between mean shifts were 0.32 V off, where 0.25 was allowed and predicting no change gives 0.44. That supports a large change's direction, and not its size. The other quantities are unchecked. No measured shift was compared for Nb. Measured with Y alone, in other stacks: −0.14 V for 0.1 nm of its oxide, and −0.22 V for 0.7 nm (Zheng et al., IEEE Transactions on Electron Devices, 2022).", "limits": "There is no silicon channel, gate metal or fixed charge, and the layer was put at the interface by hand. The potentials have no explicit long-range electrostatics. PET-MAD's energies favour large dipoles more than r²SCAN's do, so it probably exaggerates differences between layers. The slab's free faces can set its gap. The melt's height is fixed by an assumed volume for each oxide, which the added thickness mostly repeats.", "note": "This is one small glass. Its step scatters from glass to glass by 0.6 to 1.2 V, depending on the layer, so only the mean of many is a prediction. A state's shares are as the DFT code divides it among the atoms, and another division would give other shares.", "zero_of_the_shifts": "The blank only adds HfO₂ to HfO₂, which should shift nothing, yet its vacuum step lies 0.26 ± 0.05 V from that of the stack with no layer, for an unknown cause. So the zero of these shifts is unsure by about that much, and those from the blank were mostly more negative than the measured ones. This layer's mean shift is negative from the blank and positive from the stack with no layer, so the calculation doesn't show which way it moves a threshold.", "threshold_shift_of_all_cells_V": {"mean": -0.268, "standard_error": 0.062, "cells": 126, "mean_from_the_stack_with_no_layer": 0.007}, "r2SCAN": {"vacuum_step_hafnia_less_silica_eV": -1.016, "slab_gap_eV": 3.479, "highest_filled_state_shares": {"O": 0.95, "Si": 0.0, "Hf": 0.04, "Nb": 0.01, "Y": 0.0}, "lowest_empty_state_shares": {"O": 0.33, "Si": 0.0, "Hf": 0.1, "Nb": 0.58, "Y": 0.0}, "threshold_shift_V": -0.366, "largest_force_left_eV_per_angstrom": 1.141, "dopants": {"Nb": {"effective_coordination_number": 4.53, "oxygen_bond_angstrom": 1.915, "share_of_its_oxygens_on_Si": 0.11, "share_of_its_oxygens_on_Hf": 0.75}, "Y": {"effective_coordination_number": 5.23, "oxygen_bond_angstrom": 2.248, "share_of_its_oxygens_on_Si": 0.1, "share_of_its_oxygens_on_Hf": 0.5}}, "Si_O_Si_bridges": 45, "oxygens_on_one_Si": 6, "O_O_bonds": 0}, "structure_from_the_learned_potentials": {"cell_angstrom": [10.5, 10.5, 30.0], "elements": "O O O O O O O O Si O Si O O O Si O Si O O Si O Si O O Si Si Si O O O Si O O O Si O Si O O O Si O O O O O O O O Si Si Si Si O Si O O O O Si O O Si O Si O Si O O O Si Si Hf O O Hf Hf O O O O Hf O O O O O Hf O Hf O O O O Hf O O Hf O Hf O Hf O O O O O O Hf O O O O Hf Hf Hf O Hf O O Hf O O O Hf O Hf O O O Hf Hf O O Hf O Hf O O O Hf O Hf O O O O O O O O O Nb O O O O Nb O Y Nb O Nb O Y Nb Nb O O O", "tags": "00101010110110110010100000011110010101010110100010100010111100111010101121212222121221211112112121121212221122221211212211212212212211211112121111111111111111111111111111", "positions_angstrom": [[5.346, 7.885, 5.81], [6.791, 5.822, 6.211], [5.92, 0.252, 10.26], [0.037, 2.566, 7.026], [6.59, 6.684, 11.832], [3.437, 4.273, 8.445], [8.571, 5.145, 12.43], [1.665, 0.792, 6.058], [3.901, 8.919, 11.742], [7.404, 2.196, 10.746], [1.586, 2.216, 6.82], [7.223, 4.895, 10.148], [0.308, 9.18, 11.356], [2.336, 8.826, 7.556], [7.432, 0.76, 9.879], [1.851, 3.333, 10.408], [7.77, 0.373, 6.659], [4.191, 5.452, 6.186], [7.821, 2.317, 13.415], [1.474, 7.513, 8.033], [5.346, 1.689, 12.353], [8.383, 5.905, 6.48], [7.542, 0.557, 8.254], [5.347, 9.317, 8.007], [9.937, 8.491, 6.27], [5.214, 8.133, 9.121], [2.143, 9.734, 6.195], [0.411, 6.434, 11.92], [6.171, 4.05, 12.414], [4.128, 8.185, 10.295], [9.927, 0.033, 11.644], [5.153, 6.782, 8.206], [8.458, 3.424, 8.345], [2.073, 2.372, 12.996], [2.932, 2.97, 9.26], [3.56, 10.474, 11.373], [5.375, 6.476, 6.609], [7.68, 8.81, 12.419], [8.534, 5.994, 8.105], [2.747, 8.098, 12.515], [9.028, 3.075, 6.847], [6.954, 10.351, 14.376], [9.854, 4.783, 10.135], [8.937, 9.77, 6.36], [9.031, 7.453, 10.583], [9.098, 7.178, 5.733], [3.725, 9.862, 5.754], [1.899, 6.135, 7.253], [8.687, 10.477, 10.548], [8.52, 4.809, 9.216], [7.536, 7.852, 11.127], [2.922, 4.879, 7.014], [5.168, 9.394, 6.378], [10.449, 7.977, 7.725], [6.576, 9.007, 13.622], [0.84, 8.941, 5.491], [6.692, 8.236, 9.821], [0.332, 1.326, 11.169], [9.563, 0.187, 13.186], [1.214, 2.561, 11.678], [6.382, 10.398, 5.945], [2.355, 1.893, 8.206], [0.166, 7.664, 10.836], [4.155, 2.236, 10.037], [6.774, 2.476, 12.248], [8.192, 1.866, 6.151], [4.702, 1.051, 10.991], [2.261, 3.598, 6.222], [1.276, 7.353, 9.657], [8.988, 4.465, 5.996], [10.008, 5.115, 11.71], [7.102, 5.189, 11.735], [3.852, 2.372, 24.084], [5.271, 5.802, 19.285], [2.563, 4.125, 24.454], [4.308, 2.205, 20.58], [1.186, 4.124, 22.984], [0.064, 9.374, 22.687], [7.844, 5.867, 22.493], [7.838, 9.369, 22.493], [4.926, 2.529, 18.66], [3.848, 9.372, 24.084], [8.816, 10.331, 16.539], [5.317, 5.873, 22.686], [5.002, 7.622, 24.505], [0.988, 4.125, 20.895], [2.59, 9.372, 22.501], [2.261, 9.299, 20.268], [5.2, 9.638, 18.131], [7.188, 5.853, 19.4], [2.497, 2.301, 19.531], [7.808, 7.621, 24.445], [6.239, 0.95, 20.861], [1.656, 6.976, 15.215], [1.185, 7.625, 22.986], [2.222, 9.132, 18.316], [2.557, 0.622, 24.455], [5.512, 9.468, 20.034], [3.965, 8.057, 20.461], [3.854, 5.872, 24.082], [4.146, 7.389, 16.683], [6.437, 4.124, 22.979], [3.854, 0.15, 20.414], [10.249, 7.625, 24.509], [5.004, 4.123, 24.506], [2.56, 7.625, 24.457], [1.204, 0.476, 20.911], [6.85, 4.019, 20.776], [9.097, 9.372, 24.076], [2.594, 5.876, 22.5], [0.066, 2.375, 22.688], [5.313, 9.375, 22.689], [10.417, 5.481, 18.099], [9.099, 2.374, 24.077], [3.758, 5.951, 20.476], [3.6, 9.577, 17.038], [5.0, 0.624, 24.508], [0.384, 5.835, 19.99], [7.807, 0.625, 24.442], [10.247, 0.623, 24.506], [9.634, 3.649, 17.411], [3.085, 1.044, 16.815], [7.81, 4.126, 24.454], [9.0, 6.772, 20.091], [6.43, 0.624, 22.976], [7.84, 2.381, 22.493], [8.721, 8.684, 20.604], [0.069, 5.875, 22.693], [10.251, 4.122, 24.508], [6.966, 7.021, 17.656], [1.183, 0.624, 22.984], [9.098, 5.871, 24.079], [3.779, 4.227, 16.951], [7.759, 4.47, 18.052], [6.433, 7.624, 22.976], [4.061, 4.082, 21.037], [8.563, 0.992, 14.744], [1.062, 7.643, 20.864], [2.279, 5.901, 19.162], [2.592, 2.37, 22.502], [6.432, 3.074, 17.115], [5.314, 2.375, 22.688], [0.49, 2.22, 20.162], [9.341, 3.511, 19.775], [2.342, 4.099, 14.95], [7.561, 9.665, 19.35], [1.326, 3.41, 17.481], [7.483, 1.726, 18.581], [8.234, 2.579, 16.254], [5.416, 2.358, 15.66], [5.155, 8.938, 12.787], [10.256, 4.468, 15.573], [3.078, 2.65, 17.694], [6.558, 7.824, 14.77], [6.126, 4.92, 15.945], [0.086, 1.83, 15.081], [6.719, 7.804, 20.803], [5.87, 6.774, 16.206], [3.44, 9.283, 15.052], [1.892, 5.543, 16.904], [0.756, 3.354, 14.413], [9.169, 1.08, 20.618], [3.111, 7.597, 14.36], [10.236, 1.673, 18.263], [4.532, 3.947, 14.606], [7.825, 2.393, 20.331], [8.97, 0.189, 18.301], [10.02, 9.403, 19.188], [4.355, 6.192, 14.339], [0.21, 3.786, 12.399]]}, "structure_after_r2SCAN": {"cell_angstrom": [10.5, 10.5, 30.0], "elements": "O O O O O O O O Si O Si O O O Si O Si O O Si O Si O O Si Si Si O O O Si O O O Si O Si O O O Si O O O O O O O O Si Si Si Si O Si O O O O Si O O Si O Si O Si O O O Si Si Hf O O Hf Hf O O O O Hf O O O O O Hf O Hf O O O O Hf O O Hf O Hf O Hf O O O O O O Hf O O O O Hf Hf Hf O Hf O O Hf O O O Hf O Hf O O O Hf Hf O O Hf O Hf O O O Hf O Hf O O O O O O O O O Nb O O O O Nb O Y Nb O Nb O Y Nb Nb O O O", "tags": "00101010110110110010100000011110010101010110100010100010111100111010101121212222121221211112112121121212221122221211212211212212212211211112121111111111111111111111111111", "positions_angstrom": [[5.346, 7.885, 5.81], [6.791, 5.822, 6.211], [5.869, 0.248, 10.242], [0.037, 2.566, 7.026], [6.624, 6.663, 11.816], [3.437, 4.273, 8.445], [8.57, 5.068, 12.424], [1.665, 0.792, 6.058], [3.893, 8.9, 11.707], [7.42, 2.141, 10.725], [1.586, 2.216, 6.82], [7.205, 4.881, 10.12], [0.301, 9.156, 11.283], [2.336, 8.826, 7.556], [7.39, 0.714, 9.86], [1.793, 3.379, 10.32], [7.77, 0.373, 6.659], [4.191, 5.452, 6.186], [7.729, 2.307, 13.424], [1.474, 7.513, 8.033], [5.321, 1.681, 12.343], [8.383, 5.905, 6.48], [7.542, 0.557, 8.254], [5.347, 9.317, 8.007], [9.937, 8.491, 6.27], [5.214, 8.133, 9.121], [2.143, 9.734, 6.195], [0.401, 6.399, 11.918], [6.164, 4.018, 12.336], [4.104, 8.178, 10.256], [9.902, 0.011, 11.483], [5.153, 6.782, 8.206], [8.458, 3.424, 8.345], [2.015, 2.094, 12.703], [2.932, 2.97, 9.26], [3.527, 10.449, 11.356], [5.375, 6.476, 6.609], [7.718, 8.787, 12.39], [8.534, 5.994, 8.105], [2.77, 8.029, 12.457], [9.028, 3.075, 6.847], [6.938, 10.335, 14.314], [9.838, 4.753, 10.158], [8.937, 9.77, 6.36], [9.035, 7.41, 10.553], [9.098, 7.178, 5.733], [3.725, 9.862, 5.754], [1.899, 6.135, 7.253], [8.618, 10.36, 10.472], [8.52, 4.809, 9.216], [7.557, 7.835, 11.102], [2.922, 4.879, 7.014], [5.168, 9.394, 6.378], [10.449, 7.977, 7.725], [6.588, 8.98, 13.561], [0.84, 8.941, 5.491], [6.69, 8.229, 9.815], [0.193, 1.335, 10.886], [9.562, 0.261, 13.014], [1.085, 2.523, 11.488], [6.382, 10.398, 5.945], [2.355, 1.893, 8.206], [0.166, 7.616, 10.822], [4.128, 2.249, 10.069], [6.763, 2.442, 12.197], [8.192, 1.866, 6.151], [4.658, 1.036, 10.994], [2.261, 3.598, 6.222], [1.277, 7.309, 9.647], [8.988, 4.465, 5.996], [10.03, 5.049, 11.748], [7.118, 5.167, 11.708], [4.12, 2.327, 23.826], [5.535, 5.733, 19.046], [2.831, 4.08, 24.196], [4.616, 2.17, 20.309], [1.455, 4.079, 22.726], [0.333, 9.329, 22.429], [8.112, 5.822, 22.235], [8.107, 9.324, 22.235], [5.24, 2.63, 18.427], [4.117, 9.327, 23.826], [8.894, 10.224, 16.34], [5.586, 5.828, 22.428], [5.271, 7.577, 24.247], [1.308, 4.061, 20.641], [2.859, 9.327, 22.243], [2.56, 9.252, 20.052], [5.461, 9.481, 17.892], [7.448, 5.792, 19.275], [2.913, 2.228, 19.201], [8.077, 7.576, 24.187], [6.523, 0.908, 20.609], [1.768, 6.801, 15.045], [1.454, 7.58, 22.728], [2.458, 8.917, 18.123], [2.826, 0.577, 24.197], [5.791, 9.401, 19.795], [4.251, 7.991, 20.28], [4.123, 5.827, 23.824], [4.266, 7.272, 16.457], [6.706, 4.078, 22.721], [4.154, 0.089, 20.154], [10.517, 7.58, 24.251], [5.273, 4.077, 24.248], [2.829, 7.58, 24.199], [1.512, 0.465, 20.617], [7.168, 3.989, 20.528], [9.365, 9.327, 23.818], [2.862, 5.831, 22.242], [0.335, 2.329, 22.43], [5.581, 9.329, 22.431], [10.646, 5.475, 17.916], [9.367, 2.328, 23.819], [4.059, 5.89, 20.287], [3.801, 9.5, 16.865], [5.269, 0.578, 24.25], [0.631, 5.79, 19.821], [8.076, 0.58, 24.184], [10.516, 0.578, 24.248], [9.962, 3.615, 17.196], [3.253, 0.899, 16.785], [8.078, 4.08, 24.196], [9.27, 6.733, 19.869], [6.698, 0.579, 22.718], [8.109, 2.336, 22.235], [9.028, 8.646, 20.368], [0.338, 5.83, 22.435], [10.52, 4.076, 24.25], [7.167, 6.976, 17.482], [1.452, 0.579, 22.726], [9.367, 5.826, 23.821], [3.964, 4.476, 16.735], [8.061, 4.457, 17.873], [6.701, 7.579, 22.718], [4.374, 4.03, 20.858], [8.611, 0.924, 14.634], [1.266, 7.641, 20.642], [2.521, 5.932, 19.043], [2.861, 2.325, 22.244], [6.759, 3.077, 17.008], [5.583, 2.329, 22.43], [0.941, 2.201, 19.736], [9.688, 3.448, 19.523], [2.793, 2.959, 15.121], [7.832, 9.623, 19.155], [1.606, 3.42, 17.553], [7.768, 1.69, 18.372], [8.455, 2.539, 16.045], [5.329, 2.356, 15.862], [5.185, 8.911, 12.7], [10.745, 4.215, 15.377], [3.484, 2.695, 17.289], [6.586, 7.77, 14.665], [6.4, 4.836, 15.741], [0.214, 1.483, 15.025], [7.002, 7.721, 20.559], [6.034, 6.665, 16.109], [3.534, 9.192, 14.897], [2.126, 5.619, 16.883], [1.117, 2.848, 14.352], [9.478, 0.997, 20.347], [3.231, 7.472, 14.263], [10.477, 1.596, 17.953], [4.774, 3.87, 14.488], [8.198, 2.342, 20.118], [9.208, 0.128, 18.074], [10.276, 9.335, 18.914], [4.398, 6.0, 14.115], [0.258, 3.708, 12.378]]}, "run_times": ["melt and quench of 2 cells with the learned potential PET-MAD, 64 runs (170 atoms): 3,307 to 7,091 s each on 4 vCPUs (AMD EPYC, Intel Xeon).", "r²SCAN relaxation, 127 runs (170 atoms): 112 to 1,051 s each on 16 vCPUs (AMD EPYC, Intel Xeon).", "HSE06 single point, 4 runs (170 atoms): 429 to 949 s each on 16 vCPUs (AMD EPYC, Intel Xeon)."]}